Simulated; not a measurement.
{"formula": "CsCeSnSe3", "space_group": "P2_1/m", "property": "refractive index and optical absorption", "method": {"name": "r²SCAN+rVV10 by independent particles, moved to HSE06's gap, without excitons, local fields, phonons or spin–orbit coupling", "program": "dft", "known_error": "We have no test on magnets, and in our tests on 54 other crystals with direct gaps over 1.2 eV, it missed the refractive index measured below the gap by 3% on average."}, "notes": ["Spin–orbit coupling, which is left out, splits a partly filled f shell, and may change the gap and this spectrum markedly.", "The onsets share the error of HSE06's gap. We have no test on such magnets, and in our tests on 44 magnetic insulators of 3d metals HSE06 missed the measured gap by 0.7 eV on average.", "The remaining notes are on the crystal's structure and ground state.", "r²SCAN leaves the 4f electron of trivalent Ce at the Fermi level, which can make an insulator a metal. A partly filled 4f shell has several states in r²SCAN, and a calculation can end in one that is up to 0.1 eV per atom above the lowest.", "Beside the open 4f shell of trivalent Ce, Eu or Yb, the gap in r²SCAN+rVV10 usually opens at the 4f levels, and was 4 to 8 times too narrow in our tests on five oxides.", "r²SCAN+rVV10 can choose the wrong magnetic order, or give one to a crystal that really has none."], "caution": "Some of these results are doubtful; see the notes after them.", "structure": {"cell": {"a": 9.198, "b": 4.28, "c": 11.687, "beta": 108.77}, "sites": [["Cs", "2e", 0.2361, 0.25, 0.2738], ["Ce", "2e", 0.6436, 0.25, 0.1534], ["Sn", "2e", 0.1356, 0.25, 0.5605], ["Se", "2e", 0.1123, 0.25, 0.7792], ["Se", "2e", 0.5888, 0.25, 0.8923], ["Se", "2e", 0.6635, 0.25, 0.4166]], "relaxed_in": "r²SCAN+rVV10", "starting_structure": "a calculated one from the Alexandria database"}, "values": {"refractive_index_at_long_wavelengths": 2.39, "electronic_permittivity": 5.7, "refractive_index_at_589_nm": 2.59, "refractive_index_at_589_nm_by_polarisation": {"at 9° from c": 2.32, "nearly perpendicular to the bc plane": 2.56, "along b": 2.85}, "birefringence_at_long_wavelengths": 0.345, "birefringence_at_589_nm": 0.526, "abbe_number": null, "onset_of_direct_absorption_at_1_per_μm_eV": 1.67, "onset_above_band_gap_eV": 0.09, "onset_of_direct_absorption_at_10_per_μm_eV": 3.08, "direct_absorption_at_589_nm_per_μm": 1.3, "efficiency_of_an_ideal_solar_cell_0.5_μm_thick_by_direct_absorption_percent": 20.6}, "ground_state": {"method": "r²SCAN+rVV10", "program": "dft", "energy_above_hull_meV_per_atom": 23, "magnetic_order": "ferromagnetic", "kind_of_order_is_decided_in_this_method": false}, "notes_on_the_results": {"notes": ["Every transition is moved up by 1.08 eV, which makes the least direct gap 1.58 eV, as in HSE06. That is also its band gap.", "The transition across r²SCAN+rVV10's least direct gap, at Γ, is weak: its Kane energy 2|p|²/m is 0.03 eV, as a mean over polarisations. That is summed over the 2 transitions within about 0.03 eV of the lowest. The first transition at that point whose mean Kane energy is 1 eV or more lies 0.83 eV higher.", "Some polarisation reaches 1 per μm at 1.59 eV, and at 3.23 eV all of them do, a spread of 1.64 eV. The first polarisation lies at 52° from c and the last at 9° from c, 61° apart. In between, the strongest absorption falls back to 0.82 per μm, at 2.30 eV.", "Up to 9 eV, the mean ε₂, smoothed by 0.1 eV, has peaks of 5.2 at 3.3 eV, 8.4 at 4.8 eV and 6.6 at 7.4 eV.", "Light of 589 nm lies above the direct gap, so the index there is the real part of a complex one, which we haven't tested and which can change fast with the wavelength. The mean index rises by 0.3022 from 656 to 486 nm, for an Abbe number of 5.3, which doesn't count, since the crystal absorbs at or near those wavelengths.", "Sunlight (AM1.5G) offers 26.3 mA/cm² above the band gap of 1.58 eV, of which a film 500 nm thick on a mirror, with no reflection at its front, absorbs 17.7. With only the radiative loss of a perfect absorber with that gap, a film's efficiency would be 20.6%. That is as uncertain as the absorption near the edge.", "The shift exceeds the gap that it corrects, so the strength of the absorption near the edge is uncertain. Where that absorption is strong, the index is uncertain too, even at long wavelengths. In a magnet one shift for all transitions is crude, and those within an ion's own shell, which colour many such crystals, are missing. r²SCAN+rVV10 misplaces the f levels of Ce, so the transitions from or to them are unreliable.", "The remaining notes are on the crystal's structure and ground state.", "The magnetic order is undecided, since the lowest states are too close to rank with confidence."]}, "run_times": {"this_property": ["HSE06 single point with band energies (12 atoms, 18 k-points, bands at 7 k-points, spin-polarised): 15 min on 16 vCPUs (Intel Xeon).", "r²SCAN+rVV10 single point with independent-particle optics, 2 runs (12 atoms, 48 k-points, spin-polarised): 2.0 min (1 k-point for the optics, 41 empty bands) and 14 min (98 empty bands, k·p interpolation between the k-points) on 16 vCPUs (Intel Xeon).", "Together these used 8.2 vCPU-hours."]}}